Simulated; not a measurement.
{"formula": "V5Sb4", "space_group": "I4/m", "property": "plasma frequency and Fermi velocity", "method": {"name": "r²SCAN", "program": "The DFT code and BoltzTraP2 26.3.1", "known_error": "In our tests on 28 metals, its plasma frequencies missed the measured ones by 13% in the median and were mostly too high, most of all in the magnets Fe and FeSn, at 1.7 and 2.6 times the measured."}, "notes": ["BoltzTraP2 interpolated the bands from 527 irreducible k-points. The sums over the Fermi surface are at 300 K, without spin–orbit coupling. The plasma frequency is Drude's, unscreened. All electrons are taken to have one mean free path λ, which isn't calculated. Correlations that make electrons heavier are left out.", "These are the figures of the magnetic order that is given, and can change much with that order.", "The remaining notes are on the crystal's structure and ground state.", "r²SCAN can give a metal moments that are too large, or that the real one lacks, and can choose the wrong order.", "r²SCAN's large moments on V made several metals' volumes over 5% too large in our tests."], "caution": "Some of these results are doubtful; see the notes after them.", "values": {"plasma_frequency_eV": 2.17, "rms_fermi_velocity_1e5_m_per_s": 3.51, "resistivity_times_mean_free_path_1e-16_ohm_m2": 39.4, "lowest_plasma_frequency_eV": 0.9, "highest_plasma_frequency_eV": 3.54, "resistivity_times_mean_free_path_along_best_axis_1e-16_ohm_m2": 15.4, "resistivity_times_mean_free_path_along_worst_axis_1e-16_ohm_m2": 177, "spin_polarisation_of_current_percent": -39}, "structure": {"cell": {"a": 10.223, "c": 3.531}, "sites": [["V", "2a", 0, 0, 0], ["V", "8h", 0.31, 0.3916, 0], ["Sb", "8h", 0.0695, 0.2779, 0]], "relaxed_in": "r²SCAN", "starting_structure": "a calculated one from the Materials Project"}, "ground_state": {"method": "r²SCAN", "program": "dft", "energy_above_hull_meV_per_atom": 65, "magnetic_order": "ferrimagnetic"}, "notes_on_the_results": {"notes": ["The plasma frequency is 0.90 eV in the ab plane and 3.54 along c, with a root mean square of 2.17.", "The resistivity times λ is 177 × 10⁻¹⁶ Ω m² in the ab plane and 15.4 along c, with a harmonic mean of 39.4.", "The mean plasma frequency is 1.20 eV for the majority spin and 1.81 eV for the minority spin, which add in squares. In these sums the two spins have 0.18 and 0.12 states per eV and atom, with root-mean-square velocities of 2.52 and 4.57 × 10⁵ m/s. With one relaxation time, the current's spin polarisation is 39%, in favour of the minority spin.", "Its free electrons move almost only along one direction. Such a metal often opens a gap by a Peierls distortion, which needs a larger cell or less symmetry than the relaxation allows."]}, "run_times": {"this_property": ["r²SCAN single point with band energies, 5 runs (9 atoms, 648 k-points, spin-polarised): from 33 s (bands at 180 k-points) to 1.7 min (bands at 527 k-points) on 16 vCPUs, summing to 4.9 min.", "BoltzTraP2, band interpolation and Boltzmann transport, 3 runs (9 atoms, 10 bands): from 4 s (180 irreducible k-points) to 5 s (527 irreducible k-points) on 4 vCPUs (Intel Xeon), summing to 14 s.", "Together these used 79 vCPU-minutes."]}}